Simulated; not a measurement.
{"formula": "Sr4OCl6", "space_group": "P6_3mc", "property": "Pockels effect", "method": {"name": "r²SCAN perturbation theory for χ⁽²⁾, the Raman tensors and the Born charges, and r²SCAN+rVV10 finite displacements for the vibrations at Γ, in a clamped cell at 0 K and at low optical frequency", "program": "The DFT code, with our own scripts for combining those by Veithen, Gonze and Ghosez's formula", "known_error": "In our tests on ten bulk crystals with gaps over 1.5 eV in r²SCAN, a main entry was typically 16% from the measured one and 0.6 to 1.3 times it, but three or four times off against films of AlN and GaN, and other entries were rougher."}, "notes": ["r is in Voigt's notation, with x along a and z along c. Symmetry gives the entries that aren't listed, and all change sign in the inverted crystal.", "Each largest value is over all polarisations of the light and directions of the field. The field's sense, which isn't given, is the one that makes r positive, and its parts' signs follow that.", "A field E changes the refractive index n by −n³rE/2.", "The remaining notes are on the crystal's structure and ground state.", "The gap of a halide in r²SCAN+rVV10 is typically 25 to 35% too narrow, by our tests."], "structure": {"cell": {"a": 9.436, "c": 7.162}, "sites": [["Sr", "2b", "1/3", "2/3", 0], ["Sr", "6c", 0.1964, 0.8036, 0.4313], ["O", "2b", "1/3", "2/3", 0.3271], ["Cl", "6c", 0.1401, 0.8599, 0.0387], ["Cl", "6c", 0.4672, 0.5328, 0.7196]], "relaxed_in": "r²SCAN+rVV10", "starting_structure": "a measured one from the Crystallography Open Database"}, "values": {"largest_r_pm_per_V": 0.48, "largest_n3r_pm_per_V": 2.42, "largest_n3r_over_the_permittivity_along_the_field_pm_per_V": 0.32, "of_the_largest_r": {"light_polarised": "at θ = 42° from z, at any φ", "field": "at θ = 59° from z and at the light's φ", "electrons_part_pm_per_V": 0.0, "ions_part_pm_per_V": 0.48, "clamped_permittivity_along_the_field": 7.62, "vibrations_that_give_most": [{"frequency_cm-1": 96, "part_pm_per_V": 0.43, "kinetic_energy": "90% on Cl"}, {"frequency_cm-1": 159, "part_pm_per_V": 0.25, "kinetic_energy": "75% on Cl and 25% on Sr"}]}, "r_pm_per_V": {"r51": -0.41, "r33": -0.31, "r13": -0.17}, "electrons_parts_pm_per_V": {"r51": 0.02, "r33": -0.08, "r13": 0.02}, "ions_parts_pm_per_V": {"r51": -0.43, "r33": -0.23, "r13": -0.19}, "refractive_indices_for_light_polarised": {"across c": 1.716, "along c": 1.725}}, "ground_state": {"method": "r²SCAN+rVV10", "program": "dft", "energy_above_hull_meV_per_atom": 0, "magnetic_order": "none"}, "notes_on_the_results": {"notes": ["The electrons' response keeps r²SCAN's own gap, which is about 5.5 eV on its k-mesh, though a mesh can miss the band edges. The cell is clamped, as above its acoustic resonances, so the part that a piezoelectric strain adds is left out.", "The product n³r is largest for about the same light and field as r.", "The ratio of n³r to the clamped permittivity along the field is largest for about the same light and field as r."]}, "run_times": {"this_property": ["r²SCAN DFPT Raman tensors and χ⁽²⁾ with their ground state (22 atoms, 12 k-points, further k-points of its own for the field's response): 2.3 min on 16 vCPUs (Intel Xeon).", "r²SCAN+rVV10 finite-difference Γ-point phonons with their ground state (22 atoms, 36 k-points): 2.8 min on 16 vCPUs (AMD EPYC).", "r²SCAN DFPT permittivity and Born charges with their ground state (22 atoms, 36 k-points, further k-points of its own for the field's response): 23 s on 16 vCPUs (AMD EPYC).", "Together these used 87 vCPU-minutes."]}}